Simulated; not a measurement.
{"formula": "TiCoPtAl", "space_group": "F-43m", "property": "plasma frequency and Fermi velocity", "method": {"name": "r²SCAN", "program": "The DFT code and BoltzTraP2 26.3.1", "known_error": "In our tests on 28 metals, its plasma frequencies missed the measured ones by 13% in the median and were mostly too high, most of all in the magnets Fe and FeSn, at 1.7 and 2.6 times the measured."}, "notes": ["BoltzTraP2 interpolated the bands from 120 irreducible k-points. The sums over the Fermi surface are at 300 K, without spin–orbit coupling. The plasma frequency is Drude's, unscreened. All electrons are taken to have one mean free path λ, which isn't calculated. Correlations that make electrons heavier are left out.", "These are the figures of the magnetic order that is given, and can change much with that order.", "The remaining notes are on the crystal's structure and ground state.", "r²SCAN can give a metal moments that are too large, or that the real one lacks, and can choose the wrong order."], "caution": "The crystal's structure or ground state is in some doubt; see the notes after the results.", "values": {"plasma_frequency_eV": 1.71, "rms_fermi_velocity_1e5_m_per_s": 2.9, "resistivity_times_mean_free_path_1e-16_ohm_m2": 49.9, "spin_polarisation_of_current_percent": 100}, "structure": {"cell": {"a": 6.067}, "sites": [["Ti", "4a", 0, 0, 0], ["Co", "4c", 0.25, 0.25, 0.25], ["Pt", "4d", 0.75, 0.75, 0.75], ["Al", "4b", 0.5, 0.5, 0.5]], "relaxed_in": "r²SCAN", "starting_structure": "a calculated one from the Open Quantum Materials Database"}, "ground_state": {"method": "r²SCAN", "program": "dft", "energy_above_hull_meV_per_atom": 0, "magnetic_order": "ferromagnetic", "kind_of_order_is_decided_in_this_method": false}, "notes_on_the_results": {"notes": ["The mean plasma frequency is 1.71 eV for the majority spin and 0.07 eV for the minority spin, which add in squares. In these sums the two spins have 0.18 and 0.00 states per eV and atom. With one relaxation time, the current's spin polarisation is 100%, in favour of the majority spin.", "The remaining notes are on the crystal's structure and ground state.", "The magnetic order is undecided, since the lowest states are too close to rank with confidence.", "The gap depends on the order: in r²SCAN and on the same k-points, another state, with opposed spins and no net moment, has a gap of 0.21 eV."]}, "run_times": {"this_property": ["r²SCAN single point with band energies, 3 runs (4 atoms, 16×16×16 k-mesh, spin-polarised): from 14 s (bands at 56 k-points) to 73 s (bands at 320 k-points) on 4 vCPUs (Intel Xeon), summing to 1.9 min.", "BoltzTraP2, band interpolation and Boltzmann transport, 2 runs (4 atoms): 4 s (5 bands, 56 irreducible k-points) and 5 s (6 bands, 120 irreducible k-points) on 4 vCPUs (Intel Xeon).", "Together these used 8.2 vCPU-minutes."]}}